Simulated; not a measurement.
{"formula": "Sc2GeO5", "space_group": "C2/c", "property": "lattice thermal conductivity", "of": {"temperature_K": 300}, "method": {"name": "the phonons' Boltzmann equation with three-phonon, four-phonon and isotope scattering, and wave-like tunnelling between branches, on forces from r²SCAN", "program": "The DFT code, phono3py 4.13 and FourPhonon 1.3, with our own scripts for the force constants", "known_error": "In our test of r²SCAN near 300 K on 44 crystals that are bonded in three dimensions, it lay typically 13% above single crystals' measured values and 50% above polycrystals', and one in ten was off by a factor of 2."}, "notes": ["The crystal is taken as perfectly ordered, and any mixing of its elements on one kind of site, as in a solid solution, would usually lower the conductivity, and greatly if their masses differ widely.", "The conductivity is a mean over directions, for the perfect lattice as it is at 0 K, whether or not that survives to this temperature.", "The force constants were fitted to the forces in 70 randomly displaced supercells, with Born charges found by perturbation theory with r²SCAN.", "The strongest bonds set the cubic forces' share, which says little of a loosely held atom.", "The carriers' medians are weighted by the heat that each mode carries, and that of the free path needn't be the product of the other two. These medians follow whichever modes still carry the heat, so more scattering can raise them.", "Branches are counted from the lowest at each wavevector.", "The phonons' mesh has 90 wavevectors, and a listed mode's share of the heat is that of all its equivalent wavevectors together. The modes nearest Γ also stand for the longer waves that the mesh misses, so their shares, and those of the lowest frequencies, depend on the mesh.", "Tunnelling between branches is in the conductivity, and is left out of the shares of the heat and of the medians.", "The grains' walls are taken to scatter every phonon. The values by axis within one grain have the bulk crystal's tunnelling.", "An element's sites are numbered in the order in which the structure lists them.", "Wavevectors q are in the reciprocal axes of the conventional cell.", "The remaining notes are on the crystal's structure and ground state.", "The gap in r²SCAN is typically 20 to 30% too narrow, by our tests."], "caution": "The crystal's structure or ground state is in some doubt; see the notes after the results.", "values": {"conductivity_W_per_m_K": 9.6, "conductivity_by_axis_W_per_m_K": {"a": 9.8, "b": 9.4, "c": 9.6}, "principal_conductivities_W_per_m_K": [9.1, 9.4, 10], "isotopically_pure_conductivity_W_per_m_K": 9.7, "conductivity_in_100_nm_grains_W_per_m_K": 5.2, "conductivity_by_axis_within_one_100_nm_grain_W_per_m_K": {"a": 5.5, "b": 4.9, "c": 5.3}, "frequency_below_which_heat_is_carried_in_100_nm_grains_cm-1": {"50%": 88, "90%": 225}, "percent_of_heat_by_the_lowest_three_branches_in_100_nm_grains": 62, "lattice_thermal_diffusivity_mm2_per_s": 4.0, "isochoric_heat_capacity_MJ_per_m3_K": 2.39, "heat_carriers": {"median_free_path_nm": 82, "median_speed_km_per_s": 3.7, "median_lifetime_ps": 18, "percent_of_heat_capacity_that_carries_half_the_heat": 0.48}, "frequency_below_which_heat_is_carried_cm-1": {"50%": 67, "90%": 144}, "percent_of_heat_by_frequency_cm-1": {"0 to 25": 5, "25 to 50": 26, "50 to 75": 27, "75 to 100": 23, "100 to 125": 7, "125 to 150": 3, "150 to 175": 2, "175 to 200": 1, "200 to 225": 1, "225 to 250": 1, "over 250": 4}, "percent_of_heat_by_branch": {"1": 38, "2": 24, "3": 16, "4": 3, "5": 3, "6": 1, "7 to 144": 14}, "modes_that_carry_the_most_heat": [{"branch": 1, "at": "q = (0, 1/5, 1/3)", "equivalent_wavevectors": 4, "frequency_cm-1": 46, "speed_km_per_s": 3.7, "lifetime_ps": 59, "percent_of_heat": 5.0}, {"branch": 1, "at": "q = (0, 1/5, 0)", "equivalent_wavevectors": 2, "frequency_cm-1": 20, "speed_km_per_s": 3.1, "lifetime_ps": 260, "percent_of_heat": 4.7}, {"branch": 1, "at": "q = (0, 0, 1/3)", "equivalent_wavevectors": 2, "frequency_cm-1": 42, "speed_km_per_s": 3.9, "lifetime_ps": 78, "percent_of_heat": 4.7}, {"branch": 1, "at": "q = (1/3, 0, 0)", "equivalent_wavevectors": 2, "frequency_cm-1": 34, "speed_km_per_s": 3.6, "lifetime_ps": 88, "percent_of_heat": 4.1}, {"branch": 3, "at": "q = (0, 1/5, 0)", "equivalent_wavevectors": 2, "frequency_cm-1": 51, "speed_km_per_s": 7.8, "lifetime_ps": 37, "percent_of_heat": 4.1}, {"branch": 2, "at": "q = (1/3, 0, 0)", "equivalent_wavevectors": 2, "frequency_cm-1": 41, "speed_km_per_s": 3.8, "lifetime_ps": 76, "percent_of_heat": 3.9}, {"branch": 1, "at": "q = (1/3, 1/5, 0)", "equivalent_wavevectors": 4, "frequency_cm-1": 47, "speed_km_per_s": 4.0, "lifetime_ps": 39, "percent_of_heat": 3.5}, {"branch": 3, "at": "q = (1/3, 1/5, 0)", "equivalent_wavevectors": 4, "frequency_cm-1": 92, "speed_km_per_s": 6.9, "lifetime_ps": 13, "percent_of_heat": 3.4}], "heat_capacity_weighted_anharmonic_linewidth_percent_of_frequency": 1.2, "cubic_forces_at_classical_thermal_displacements_percent_of_harmonic": 15, "four_phonon_percent_of_heat_carrying_phonons_scattering": 3, "tunnelling_percent_of_conductivity": 8}, "structure": {"cell": {"a": 10.918, "b": 10.491, "c": 10.655, "beta": 93.48}, "sites": [["Sc", "8f", 0.0113, 0.1405, 0.4299], ["Sc", "8f", 0.1548, 0.3512, 0.9382], ["Sc", "8f", 0.1767, 0.3152, 0.2454], ["Ge", "4e", 0, 0.8564, 0.25], ["Ge", "8f", 0.1674, 0.3938, 0.544], ["O", "4e", 0, 0.237, 0.25], ["O", "8f", 0.0128, 0.0482, 0.6149], ["O", "8f", 0.0319, 0.3065, 0.5466], ["O", "8f", 0.1366, 0.2305, 0.7805], ["O", "8f", 0.1537, 0.4557, 0.1135], ["O", "8f", 0.1663, 0.2026, 0.075], ["O", "8f", 0.1761, 0.4536, 0.3881], ["O", "8f", 0.1971, 0.1775, 0.3962]], "relaxed_in": "r²SCAN", "starting_structure": "a calculated one from the Materials Project"}, "ground_state": {"method": "r²SCAN", "program": "dft", "energy_above_hull_meV_per_atom": 0, "magnetic_order": "none"}, "notes_on_the_results": {"notes": ["The direction of the lowest principal value lies 38° from c.", "The conductivity would be 3% higher without four-phonon scattering, and unchanged in the relaxation-time approximation.", "Our own correction for the longest sound waves, which phono3py's mesh samples poorly, gives 18% of the conductivity.", "Tunnelling isn't calculated again for the mean values without four-phonon scattering, with one isotope of each element and in grains, but is held at 0.76 W/(m K).", "By the fitted force constants, the lowest optical mode at Γ is 99 cm⁻¹, with 40% of its kinetic energy on Ge (27% on Ge2 and 13% on Ge1), 34% on O and 26% on Sc (13% on Sc2 and 12% on Sc1); and the lowest mode of the waves that double the cell, at q = (0, 0, 1/2), is 62 cm⁻¹, moving the atoms mostly along a, with 36% of its kinetic energy on Sc (13% on Sc2 and 12% on Sc1), 32% on O and 31% on Ge (20% on Ge2 and 11% on Ge1).", "A separate calculation of its harmonic spectrum, by frozen waves, found no imaginary mode at its own wavevectors.", "The remaining notes are on the crystal's structure and ground state.", "Learned potentials relaxed some other structures of this formula and put them higher, and DFT didn't calculate them, so one may still be lower."]}, "run_times": {"this_property": ["Drawing of randomly displaced supercells: 6 s on 4 vCPUs (AMD EPYC).", "r²SCAN single point, 74 runs: from 16 s (192 atoms, 1 k-point) to 1.8 min (240 atoms, 4 k-points) on 16 vCPUs (AMD EPYC), summing to 49 min.", "r²SCAN DFPT permittivity and Born charges with their ground state (48 atoms, 18 k-points, further k-points of its own for the field's response): 35 s on 16 vCPUs (AMD EPYC).", "phono3py and FourPhonon, phonon Boltzmann transport with three-phonon scattering and randomly sampled four-phonon processes, after a fit of force constants to given forces (48 atoms, 90 three-phonon q-points): 21 min on 16 vCPUs (Intel Xeon).", "Together these used 19 vCPU-hours."]}}